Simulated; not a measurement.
{"formula": "Sr6SnO8", "space_group": "Fm-3m", "property": "Mössbauer parameters", "of": {"nucleus": "119Sn"}, "method": {"name": "r²SCAN", "program": "dft", "known_error": "In our tests its isomer shifts missed 27 measured ones by 0.12 mm/s on average, and its splittings were typically a quarter off, and too large for tin(II)."}, "notes": ["The parameters are for atoms at rest.", "The isomer shift is against CaSnO₃ or SnO₂, from the density at the nucleus by a straight line that is fitted to measured shifts. How well it ranks similar crystals hasn't been tested.", "The values leave out spin–orbit coupling.", "The remaining notes are on the crystal's structure and ground state.", "The gap in r²SCAN is typically 20 to 30% too narrow, by our tests."], "structure": {"cell": {"a": 10.135}, "sites": [["Sr", "24d", 0, 0.25, 0.25], ["Sn", "4a", 0, 0, 0], ["O", "8c", 0.25, 0.25, 0.25], ["O", "24e", 0.2105, 0, 0]], "relaxed_in": "r²SCAN", "starting_structure": "a calculated one, made by putting other elements into a structure from the Materials Project or the Crystallography Open Database and relaxing it with the learned potential PET-OMat"}, "values": {"sites": {"Sn": {"isomer_shift_mm_per_s": 0.28, "quadrupole_splitting_mm_per_s": 0}}}, "ground_state": {"method": "r²SCAN", "program": "dft", "energy_above_hull_meV_per_atom": 31, "magnetic_order": "none"}, "notes_on_the_results": {"notes": ["By Löwdin's projections, Sn's valence shell holds 0.79 s and 1.47 p electrons. These counts move charge from anions to cations, so they compare only between sites with like neighbours, and to about 0.03 electron. In a few test crystals an s electron was worth about +3.6 mm/s of shift, and a p electron −0.4."]}, "run_times": {"this_property": ["r²SCAN single point with electric field gradients (15 atoms, 6×6×6 k-mesh): 13 s on 4 vCPUs (AMD EPYC).", "r²SCAN single point (15 atoms, 6×6×6 k-mesh): 16 s on 4 vCPUs (AMD EPYC).", "Together these used 1.9 vCPU-minutes."]}}